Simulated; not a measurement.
{"material": "amorphous Ni₅₇Fe₃₃B₁₀", "nominal_atomic_percent": {"B": 10.0, "Fe": 33.0, "Ni": 57.0}, "how_its_cells_were_made": "The learned potential PET-OMat-S 1.0 cooled 6 melts of about 100 atoms (starting temperature 2600 to 2800 K) at 74 to 210 K/ps, with its pressure corrected to DFT's, to 45% of their starting temperature, and then to 300 K in a few ps. VASP, in r²SCAN at one k-point, with collinear spin from a ferromagnetic start, then relaxed each glass's atoms and volume at 0 K. So fast a quench leaves more disorder than a real glass has, and the composition may really crystallise or unmix.", "cell": "Number 5 of 6. One cell's values scatter about the glass's.", "atoms_in_the_cell": {"B": 10, "Fe": 33, "Ni": 57}, "structure": {"method": "A learned potential's quench, relaxed in r²SCAN by VASP.", "cubic_cell_side_angstrom": 10.217, "positions_angstrom": {"B": [[7.86, 5.3, 0.39], [8.31, 3.05, 2.6], [6.35, 6.65, 8.15], [1.84, 4.68, 6.06], [3.24, 7.58, 4.96], [2.53, 6.15, 9.35], [2.21, 9.41, 10.12], [9.35, 2.23, 9.74], [6.69, 2.35, 5.93], [1.95, 4.3, 1.78]], "Fe": [[9.34, 9.74, 3.22], [1.76, 4.24, 8.46], [4.55, 6.85, 9.25], [3.72, 9.29, 2.14], [3.66, 3.14, 0.78], [9.65, 1.71, 1.59], [9.48, 4.51, 9.35], [7.48, 1.05, 2.35], [5.36, 7.54, 4.33], [1.24, 6.54, 5.2], [7.87, 0.64, 4.83], [5.72, 5.06, 0.88], [1.48, 0.58, 4.16], [6.11, 8.83, 8.3], [0.65, 0.81, 10.07], [8.89, 9.59, 0.84], [3.77, 4.04, 3.0], [3.79, 9.86, 4.71], [3.79, 1.36, 2.73], [5.97, 3.07, 2.37], [4.4, 7.75, 6.69], [9.51, 4.56, 4.54], [5.24, 0.84, 8.96], [7.5, 4.64, 6.55], [8.91, 2.49, 6.29], [5.94, 9.53, 5.76], [3.12, 2.14, 8.58], [0.04, 8.42, 7.42], [1.56, 0.03, 8.14], [10.04, 4.25, 2.11], [0.13, 7.87, 1.87], [4.69, 1.5, 6.33], [3.47, 6.8, 3.02]], "Ni": [[2.4, 1.08, 6.34], [1.02, 2.84, 5.79], [7.95, 3.3, 0.66], [8.31, 8.62, 9.02], [7.67, 7.73, 2.11], [10.08, 4.7, 6.91], [0.41, 2.37, 8.11], [1.67, 2.37, 2.47], [2.97, 0.94, 0.42], [5.96, 9.49, 3.06], [8.42, 6.39, 8.12], [10.1, 8.61, 5.03], [1.15, 3.07, 0.2], [7.28, 5.87, 4.55], [9.33, 6.7, 3.55], [9.12, 6.68, 5.92], [7.51, 1.05, 9.97], [1.32, 9.97, 1.83], [1.33, 6.1, 2.66], [5.33, 3.77, 5.13], [1.85, 8.41, 3.65], [1.65, 4.27, 4.06], [8.03, 2.84, 8.38], [5.21, 5.45, 6.99], [9.2, 0.47, 8.36], [0.45, 8.61, 9.78], [7.5, 3.26, 4.36], [3.41, 5.52, 0.94], [5.68, 1.45, 4.21], [5.72, 3.08, 7.6], [4.22, 9.12, 9.99], [6.52, 9.23, 0.59], [10.21, 0.51, 6.11], [2.51, 8.07, 8.52], [4.14, 4.49, 8.99], [5.74, 2.89, 9.96], [2.37, 7.64, 0.81], [9.21, 6.74, 0.23], [6.99, 0.9, 7.31], [5.36, 0.95, 1.14], [5.5, 5.5, 3.17], [7.72, 8.35, 4.42], [2.07, 8.78, 6.13], [5.18, 7.42, 1.53], [3.41, 3.62, 6.72], [2.76, 6.03, 7.27], [3.89, 9.85, 7.5], [3.19, 2.46, 4.61], [0.64, 6.42, 8.46], [8.2, 9.17, 6.62], [6.79, 7.26, 6.38], [1.08, 5.53, 0.37], [7.78, 5.02, 2.4], [6.76, 4.83, 8.95], [3.61, 5.55, 5.08], [6.88, 6.99, 10.05], [9.71, 2.11, 3.95]]}}, "density": {"method": "The volume that VASP's r²SCAN gave after the learned potential's quench.", "known_error": "Against 31 measured amorphous metals it was 3% high on average, and its root-mean-square error in a change was 9%.", "g_per_cm3": 8.25}}